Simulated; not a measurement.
{"formula": "SrCaGe2O6", "space_group": "C2/c", "property": "refractive index and optical absorption", "method": {"name": "r²SCAN by independent particles, moved to HSE06's gap, without excitons, local fields, phonons or spin–orbit coupling", "program": "dft", "known_error": "In our tests on 54 crystals with direct gaps over 1.2 eV, it missed the refractive index measured below the gap by 3% on average, while Abbe numbers were about a quarter too high, and absorption near the edge was often only half the measured."}, "notes": ["The remaining notes are on the crystal's structure and ground state.", "The gap in r²SCAN is typically 20 to 30% too narrow, by our tests."], "values": {"refractive_index_at_long_wavelengths": 1.73, "electronic_permittivity": 3.0, "refractive_index_at_589_nm": 1.75, "refractive_index_at_589_nm_by_polarisation": {"at 33° from a": 1.73, "along b": 1.75, "at 41° from c": 1.77}, "birefringence_at_long_wavelengths": 0.039, "birefringence_at_589_nm": 0.039, "abbe_number": 48, "onset_of_direct_absorption_at_1_per_μm_eV": 5.03, "onset_above_band_gap_eV": 0.3, "onset_of_direct_absorption_at_10_per_μm_eV": 6.1, "direct_absorption_at_589_nm_per_μm": 0, "efficiency_of_an_ideal_solar_cell_0.5_μm_thick_by_direct_absorption_percent": 0.0}, "structure": {"cell": {"a": 10.411, "b": 10.349, "c": 5.386, "beta": 98.54}, "sites": [["Sr", "4e", 0, 0.1025, 0.25], ["Ca", "4e", 0, 0.6972, 0.25], ["Ge", "8f", 0.2086, 0.4114, 0.273], ["O", "8f", 0.1213, 0.2848, 0.1356], ["O", "8f", 0.1241, 0.1035, 0.6796], ["O", "8f", 0.1575, 0.4486, 0.575]], "relaxed_in": "r²SCAN", "starting_structure": "a calculated one from the Alexandria database"}, "ground_state": {"method": "r²SCAN", "program": "dft", "energy_above_hull_meV_per_atom": 63, "magnetic_order": "none"}, "notes_on_the_results": {"notes": ["Every transition is moved up by 1.12 eV, which makes the least direct gap 4.84 eV, as in HSE06. The band gap in HSE06 is 4.72 eV, and without phonons nothing is absorbed between the two.", "The transition across r²SCAN's least direct gap, at Γ, is weak: its Kane energy 2|p|²/m is 0.75 eV, as a mean over polarisations. The first transition at that point whose mean Kane energy is 1 eV or more lies 0.68 eV higher.", "Some polarisation reaches 1 per μm at 4.86 eV, and at 5.52 eV all of them do, a spread of 0.66 eV. The first polarisation lies at 32° from a and the last at 43° from a, 76° apart.", "Up to 12 eV, the mean ε₂, smoothed, has a peak of 2.9 at 9.1 eV.", "The onsets share the error of HSE06's gap. In our tests on crystals other than halides to which it gave 4 to 6 eV, HSE06 missed 14 measured band gaps by 0.4 eV on average, nearly always too narrow, and 28 edges of absorption by as much, either way."]}, "run_times": {"this_property": ["HSE06 single point with band energies (20 atoms, 24 k-points, bands at 3 k-points): 29 s on 16 vCPUs (AMD EPYC).", "r²SCAN single point with independent-particle optics, 2 runs (20 atoms, 64 k-points): 27 s (1 k-point for the optics, 56 empty bands) and 14 min (82 empty bands) on 4 vCPUs (AMD EPYC).", "Together these used 67 vCPU-minutes."]}}